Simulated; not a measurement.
{"formula": "SrRuIrGe2", "space_group": "I-4m2", "property": "relaxed structure and formation energy", "method": {"name": "r²SCAN", "program": "our DFT code", "known_error": "On alloys and other crystals with few anions or none in our tests, it missed measured formation enthalpies by 0.05 eV per atom and volumes by 1.5% on average. Its competing phases and elements may have used one too. Put on one zero, their energies agreed within 0.13 meV per atom in nine of ten, but about one magnetic run in fifty ended in another state."}, "notes": ["A learned potential took the relaxation's first steps, and DFT finished it. No distortion of lower symmetry was looked for, except any that an order of spins or orbitals brings, so the crystal may be unstable against one.", "The values with spin–orbit coupling rest on a further run, with no atom moved. All the others leave it out. In our tests on six compounds, our DFT code and VASP differed by 0.01 eV per atom on average in the coupling's effect on the formation energy.", "The hull is built from a list of measured and predicted phases of these elements, in the same method. Most of those were relaxed by a learned potential and then loosely by DFT, which in a few left the potential's cell as it was.", "In our tests the cohesive energies of 22 transition metals missed by 0.4 eV per atom on average, and a compound carries its elements' errors in proportion.", "The states at the Fermi level are averaged over about 0.1 eV.", "Our list of phases has no other structure of this formula, so none was compared."], "structure": {"cell": {"a": 4.26, "c": 10.531}, "sites": [["Sr", "2a", 0, 0, 0], ["Ru", "2c", 0, 0.5, 0.25], ["Ir", "2d", 0, 0.5, 0.75], ["Ge", "4e", 0, 0, 0.3635]], "relaxed_in": "r²SCAN", "before_relaxation": {"source": "a calculated one from the Alexandria database", "space_group": "I-4m2", "cell": {"a": 4.289, "c": 10.596}, "sites": [["Sr", "2a", 0, 0, 0], ["Ru", "2c", 0, 0.5, 0.25], ["Ir", "2d", 0, 0.5, 0.75], ["Ge", "4e", 0, 0, 0.3654]]}}, "values": {"formation_energy_eV_per_atom": -0.659, "energy_above_hull_meV_per_atom": 0, "cohesive_energy_eV_per_atom": 5.25, "band_gap_eV": 0.0, "states_at_fermi_level_per_eV_per_atom": 0.43, "unenhanced_sommerfeld_coefficient_mJ_per_K2_per_mol_of_atoms": 1.01, "density_g_per_cm3": 9.14, "volume_Å3_per_atom": 19.11, "magnetic_order": "none", "formation_energy_with_spin_orbit_eV_per_atom": -0.649, "band_gap_with_spin_orbit_eV": 0.0, "states_at_fermi_level_with_spin_orbit_per_eV_per_atom": 0.44, "dimensions_of_bonding": 3, "is_polar": false, "nearest_neighbours_Å": {"Ir–Ge": 2.44, "Ru–Ge": 2.44, "Sr–Ge": 3.34}, "neighbours": {"Sr": "8 Ge at 3.34 Å, 4 Ru at 3.39 Å and 4 Ir at 3.39 Å [2 more Ge at 3.83 Å]", "Ru": "4 Ge at 2.44 Å, 4 Ir at 3.01 Å and 4 Sr at 3.39 Å", "Ir": "4 Ge at 2.44 Å, 4 Ru at 3.01 Å and 4 Sr at 3.39 Å", "Ge": "2 Ru at 2.44 Å, 2 Ir at 2.44 Å, 1 Ge at 2.87 Å and 4 Sr at 3.34 Å [1 more Sr at 3.83 Å]"}, "lowest_mixture_of_other_formulas": [{"formula": "SrIr2Ge2", "space_group": "I4/mmm", "share_of_atoms": 0.5, "formation_energy_eV_per_atom": -0.721, "structure_is_from": "the Materials Project"}, {"formula": "SrRu2Ge2", "space_group": "Fddd", "share_of_atoms": 0.5, "formation_energy_eV_per_atom": -0.55, "structure_is_by_analogy": true}], "energy_above_that_mixture_meV_per_atom": -24}, "notes_on_the_results": {"notes": ["The formation energy is relative to fcc Sr (ferromagnetic in r²SCAN, unlike the real metal; the moments lower it by about 8 meV per atom), hcp Ru, fcc Ir and diamond Ge.", "The relaxed crystal is itself among the listed phases, one from Alexandria.", "No lower state came from starting with parallel or opposed spins."]}, "run_times": {"relaxation_and_ground_state": ["The learned potential PET-MAD, first guess at the structure, which DFT may not use (5 atoms): 12 s on 4 vCPUs (Intel Xeon).", "Our DFT code, r²SCAN single point, 10 runs: from 9 s (5 atoms, 392 k-points, light settings) to 34 s (10 atoms, 200 k-points, spin-polarised, light settings) on 4 vCPUs (AMD EPYC), summing to 2.7 min.", "Our DFT code, r²SCAN single point (10 atoms, 256 k-points, spin-polarised, light settings): 21 s on 16 vCPUs (AMD EPYC).", "Our DFT code, r²SCAN relaxation (5 atoms, 400 k-points, 4 steps): 17 s on 4 vCPUs (AMD EPYC).", "Our DFT code, r²SCAN single point with band energies (5 atoms, 512 k-points, bands at 187 k-points): 27 s on 4 vCPUs (AMD EPYC).", "Our DFT code, r²SCAN single point with density of states (5 atoms, 243 k-points, 1,944-point k-mesh for the density of states): 18 s on 4 vCPUs (AMD EPYC).", "Our DFT code, r²SCAN+SOC single point with density of states (5 atoms, 243 k-points, 1,944-point k-mesh for the density of states): 19 s on 16 vCPUs (AMD EPYC).", "Together these used 26 vCPU-minutes."]}}